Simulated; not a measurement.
{"formula": "Rb2AgCaCl5", "space_group": "Cmc2_1", "property": "Bader charges", "method": {"name": "r²SCAN+rVV10, with Bader's analysis of the density", "program": "our DFT code", "known_error": "In our tests on over 100 crystals, our DFT code's and VASP's mean charges of an element differed by 0.01 e in the median, and by about 0.3 e at most, in perchlorates, where our DFT code's match a calculation with all the electrons."}, "notes": ["Sites are numbered by element in the order of the structure's list, and are given only where an element's atoms differ by 0.05 e or more.", "A Bader charge is not an oxidation state: in a salt it's usually smaller, and in an alloy it also counts how the atoms share the space.", "Our own script averages the atoms' charges, and gives any maximum of the density on a bond between two like atoms of a non-metal or metalloid to those atoms.", "The remaining notes are on the crystal's structure and ground state.", "r²SCAN+rVV10 puts Cu's and Ag's filled d levels too high, so such a compound's gap is typically 1 to 2 eV too narrow, and can close."], "caution": "The crystal's structure or ground state is in some doubt; see the notes after the results.", "values": {"mean_charges_e": {"Rb": 0.86, "Ag": 0.55, "Ca": 1.6, "Cl": -0.77}, "charges_of_unlike_sites_e": {"Cl1": -0.69, "Cl2": -0.82, "Cl3": -0.82, "Cl4": -0.81, "Cl5": -0.73}, "mean_basin_volumes_Å3": {"Rb": 26.6, "Ag": 22.9, "Ca": 13.4, "Cl": 32.5}}, "structure": {"cell": {"a": 4.19, "b": 18.1, "c": 13.291}, "sites": [["Rb", "4a", 0, 0.1097, 0], ["Rb", "4a", 0, 0.1326, 0.3832], ["Ag", "4a", 0, 0.4862, 0.2252], ["Ca", "4a", 0, 0.2045, 0.6791], ["Cl", "4a", 0, 0.0566, 0.6322], ["Cl", "4a", 0, 0.2864, 0.0434], ["Cl", "4a", 0, 0.3087, 0.3145], ["Cl", "4a", 0, 0.3551, 0.6889], ["Cl", "4a", 0, 0.4961, 0.9105]], "relaxed_in": "r²SCAN+rVV10", "starting_structure": "a calculated one from the Alexandria database"}, "ground_state": {"method": "r²SCAN+rVV10", "program": "our DFT code", "energy_above_hull_meV_per_atom": 13, "magnetic_order": "none"}, "notes_on_the_results": {"notes": ["The remaining notes are on the crystal's structure and ground state.", "The crystal's relaxation moved far from the starting structure."]}, "run_times": {"this_property": ["Our DFT code, r²SCAN+rVV10 single point with Bader charges (18 atoms, 80 k-points): 26 s on 16 vCPUs (Intel Xeon)."]}}